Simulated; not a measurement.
{"step": "(CH3)3CNH2* → (CH3)3CNH* + H*", "face": "Mo(111)", "about": "Part of a network of reactions for the thermal atomic layer deposition of Mo on itself. The slab was cut from the crystal at rev-vdW-DF2's lattice (a = 3.149 Å), and is 9.7 Å thick, with its lowest 50% of atoms held. In rev-vdW-DF2 its surface energy is 8% above that of the lowest face that was tried, (110). In rev-vdW-DF2's tests of this slab with Cl, CO and an adatom, a finer k-mesh than the energies' moved an energy of adsorption by up to 0.03 eV (1.5%), a wider cell (where the site was the same) by 0.010 eV (0.6%), and more held layers by 0.06 eV (3.7%), where the percentages are of those energies' mean size.", "method": "Plane-wave PAW DFT in our DFT code. rev-vdW-DF2 made the structures and vibrations, from starts that learned potentials proposed, and r²SCAN+rVV10, optB88-vdW and RPBE are single points on those structures. optB88-vdW is close kin to rev-vdW-DF2, so their agreement shows little, and RPBE has no dispersion, so it binds large fragments too weakly. A star marks what is adsorbed. Each fragment is alone in its cell on a clean face, where a film that grows is crowded and rough. Energies are electronic, with no zero-point energy unless they say so. The slab is Mo84, with its lowest 42 atoms held, in a cell of 1.20 nm² by 27.5 Å, with a dipole correction. Its k-mesh is 2×2 shifted for structures and 3×3 shifted for energies, which are extrapolated from a Gaussian smearing of 0.2 eV. Each energy had a search for lower electronic states. rev-vdW-DF2's also tested for a magnet, and the other methods have spin only where it found one. Wavenumbers are with the slab held still, so by the reduced mass the stretch of a bond to one of its atoms is too low, by up to about half where that atom is much the lighter. Reactants and products are each at their lowest found, and apart, from runs that aren't among those timed here. Free molecules and solids were relaxed in rev-vdW-DF2 too, in cells and meshes of their own, and each method has one cutoff for them and the slab. Atoms count as bonded within 1.22 times the sum of their covalent radii plus 0.1 Å, and hollows of different stacking aren't told apart.", "search": "The learned potential PET-MAD began 18 scans and 40 guesses with the bonds half made, and refined the lowest, which it also tried at 24 other places. Another learned potential climbed from 32 copies of the lowest tops. DFT tried 2 of the lowest paths, and a lower one may exist. Moves between sites and conformers are taken to be faster than the step. One calculator jumped between all these structures, which is the likely cause of any warning on its trajectory's energy.", "known_errors": ["Against 15 barriers of small molecules on Ru, Rh, Ir and NiAl, derived from measurements (three are those of functionals that match molecular beams, one of them RPBE), the mean absolute error was 0.41 eV (46% of the mean size) in rev-vdW-DF2, 0.50 (55%) in r²SCAN+rVV10, 0.35 (39%) in optB88-vdW and 0.16 (18%) in RPBE. On average rev-vdW-DF2 put the 7 from the gas 0.56 eV (77%) too low, the 5 splittings on the surface 0.29 eV (31%) too low and the 3 recombinations 0.28 eV (22%) too high. In rev-vdW-DF2, 29 differences between them of over 0.2 eV (0.87 on average) were 58% off, and 86% had the right sign. So rev-vdW-DF2 missed our pass mark (0.2 eV and 25%, with differences under 50% off and 85% right in sign). RPBE met it. Trends between faces are barely tested. No measured case had a halogen, a precursor or a large ligand, or was on Mo or a silicide.", "A random 162 steps were searched again on PET-MAD alone, about three times as hard and from another seed. In rev-vdW-DF2 its top was over 0.1 eV lower (about 14% of a typical barrier) in 24, and that much higher in 11. Only 10 of the lower ones were converged saddles that lead to the products, and those were at most 0.5 eV lower.", "As a test of the program alone, VASP made r²SCAN+rVV10 single points on the same structures for 1099 steps of smaller fragments without spin. Its barriers differed from our DFT code's by a mean 0.004 eV (0.6% of their mean size), and by at most 0.03."], "outcome": "The top is a saddle that was converged on DFT's forces, with a negative curvature along its mode. DFT relaxations from its two sides gave the structures before and after it. Those could stop at 0.05 eV/Å, so either may be a shelf and no true minimum.", "top_above_the_reactants_eV": {"rev-vdW-DF2": 0.72, "r²SCAN+rVV10": 0.68, "optB88-vdW": 0.78, "RPBE": 1.11, "range": "0.43 eV, 52% of their mean size (0.10 eV without RPBE)"}, "top_above_the_free_molecule_eV": {"rev-vdW-DF2": -0.66, "r²SCAN+rVV10": -0.85, "optB88-vdW": -0.67, "RPBE": 0.52, "range": "1.37 eV, 203% of their mean size (0.19 eV without RPBE)", "signs": "differ, but only by RPBE's"}, "reaction_energy_eV": {"rev-vdW-DF2": -0.78, "r²SCAN+rVV10": -0.97, "optB88-vdW": -0.75, "RPBE": -0.35, "range": "0.62 eV, 87% of their mean size (0.22 eV without RPBE)", "signs": "agree"}, "rates": {"about": "By transition-state theory, at kT/h over the highest in free energy of the top and the two sides, with no tunnelling, diffusion or count of equivalent paths. Where two fragments meet, a constant is per site, and is to be multiplied by both coverages. The adsorbate's atoms vibrate harmonically on a rigid slab, with imaginary modes and those under 50 cm⁻¹ raised to that, which understates the entropy of what is loosely bound.", "°C": [200, 300, 400], "forward": {"rev-vdW-DF2_zero_point_change_to_the_top_eV": -0.21, "rev-vdW-DF2_prefactor_over_the_top_at_300_°C_per_s": "1.2e+12", "log10_rate_constant_per_s": {"rev-vdW-DF2": [6.6, 7.6, 8.3], "r²SCAN+rVV10": [7.0, 7.9, 8.6], "optB88-vdW": [5.9, 7.0, 7.8], "RPBE": [2.4, 4.1, 5.4], "range": [4.6, 3.8, 3.2], "range_without_RPBE": [1.1, 0.9, 0.8]}}, "backward": {"rev-vdW-DF2_zero_point_change_to_the_top_eV": -0.01, "rev-vdW-DF2_prefactor_over_the_top_at_300_°C_per_s": "1.1e+13", "log10_rate_constant_per_s": {"rev-vdW-DF2": [-2.8, 0.0, 1.9], "r²SCAN+rVV10": [-4.5, -1.4, 0.8], "optB88-vdW": [-3.2, -0.4, 1.7], "RPBE": [-2.4, 0.3, 2.2], "range": [2.1, 1.7, 1.4], "range_without_RPBE": [1.7, 1.4, 1.1]}}, "from_the_gas": {"about": "Of an ideal gas that is trapped at every collision, and then either leaves or takes this step, on 15 sites a nm².", "collisions_per_site_and_s_at_10_Pa": [9400.0, 8600.0, 7900.0], "log10_chance_per_collision": {"rev-vdW-DF2": [0.0, 0.0, 0.0], "r²SCAN+rVV10": [0.0, 0.0, 0.0], "optB88-vdW": [0.0, 0.0, 0.0], "RPBE": [-8.9, -8.0, -7.4], "range": [8.9, 8.0, 7.4], "range_without_RPBE": [0.0, 0.0, 0.0]}}}, "in_rev-vdW-DF2": {"apart": {"(CH3)3CNH2*": "N to 1 Mo", "(CH3)3CNH*": "N to 2 Mo", "H*": "H to 2 Mo"}, "along_the_path": {"before": {"eV_against_the_top_on_the_structures_mesh": -0.69, "parting_N14–H15_Å": 1.03, "bonded": "N to 1 Mo"}, "top": {"eV_against_the_top_on_the_structures_mesh": 0.0, "parting_N14–H15_Å": 1.38, "bonded": "N to 2 Mo; H to 1 Mo"}, "after": {"eV_against_the_top_on_the_structures_mesh": -1.28, "parting_N14–H15_Å": 2.84, "bonded": "N to 2 Mo; H to 3 Mo"}}, "at_the_top": {"bonds_to_the_slab_Å": {"N14–Mo(s)": [2.19, 2.49], "H15–Mo(s)": [1.92]}, "own_bonds_Å": {"C1–C5": 1.53, "C5–C6": 1.53, "C5–C10": 1.53, "C5–N14": 1.5}, "bader_charge_e": -0.41, "bader_charges_e": {"C1": 0.01, "C5": 0.33, "C6": -0.04, "C10": 0.01, "N14": -1.03}, "work_function_eV": {"clean": 4.27, "with_it": 3.53}, "d_band_centre_of_the_bonded_atoms_when_clean_eV": -0.15, "largest_move_of_a_slab_atom_Å": 0.1, "wavenumbers_cm-1": "1247i 50 63 78 140 167 215 247 288 305 349 389 443 464 516 655 741 864 903 907 953 976 1025 1035 1143 1164 1217 1282 1311 1348 1371 1401 1409 1425 1434 1439 1450 1472 2778 2846 2917 2930 2986 2995 3000 3001 3011 3247", "structure_Å": "C1 0.00 0.00 3.83; H2 -0.49 0.96 4.06; H3 1.00 0.21 3.41; H4 0.14 -0.55 4.77; C5 -0.85 -0.81 2.85; C6 -0.15 -2.14 2.54; H7 0.89 -1.95 2.19; H8 -0.74 -2.71 1.79; H9 -0.08 -2.77 3.44; C10 -2.25 -1.07 3.42; H11 -2.77 -0.13 3.60; H12 -2.18 -1.62 4.37; H13 -2.85 -1.67 2.71; N14 -1.00 -0.03 1.57; H15 0.29 0.15 1.10; H16 -1.08 0.97 1.81; Mo(s) -0.02 -0.55 -0.65; Mo(s) -2.59 -0.10 0.07"}}, "notes": ["No barrier was sought between the gas and its adsorbed state."], "run_times": ["a search for a fragment's poses with the learned potential PET-MAD (100 atoms): 542 s on 16 vCPUs (Intel Xeon).", "a search for a step's saddles with the learned potential PET-MAD (100 atoms): 1,396 s on 16 vCPUs (AMD EPYC).", "rev-vdW-DF2 search for a saddle and its ends in our DFT code, with the learned potential PET-MAD choosing the steps (100 atoms): 3,868 s on 16 vCPUs (Intel Xeon).", "rev-vdW-DF2 relaxation of a slab in our DFT code (84 atoms): 71 s on 16 vCPUs (Intel Xeon).", "rev-vdW-DF2 single point on a slab in our DFT code, with a search for lower electronic states, 3 runs (84 to 100 atoms): 73 to 629 s each on 16 vCPUs (AMD EPYC, Intel Xeon).", "r²SCAN+rVV10 single point on a slab in our DFT code, with a search for lower electronic states, 2 runs (84 to 100 atoms): 203 to 220 s each on 16 vCPUs (AMD EPYC).", "optB88-vdW single point on a slab in our DFT code, with a search for lower electronic states, 2 runs (84 to 100 atoms): 70 to 111 s each on 16 vCPUs (AMD EPYC, Intel Xeon).", "RPBE single point on a slab in our DFT code, with a search for lower electronic states, 2 runs (84 to 100 atoms): 80 to 107 s each on 16 vCPUs (AMD EPYC).", "searches for saddles and their ends with a learned potential, and not DFT (100 atoms): 27 s on one shared H100.", "rev-vdW-DF2 force constants of an adsorbate by finite differences in our DFT code, 3 runs (100 atoms): 834 to 910 s each on 16 vCPUs (AMD EPYC, Intel Xeon)."]}